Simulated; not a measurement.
{"formula": "Bi2MnTe4", "space_group": "R-3m", "property": "the optical frequencies, with the atoms that move in each", "method": {"name": "lattice dynamics at Γ, starting from the crystal as relaxed in HSE06", "program": "our DFT code", "as_run": ["Our DFT code calculated the vibrations at Γ by perturbation theory in HSE06, for the relaxed crystal, in its magnetic order. The force constants come from a coarser k-mesh than usual, on which soft polar vibrations come out too soft."], "in_general": "The harmonic frequencies at the zone centre of the primitive cell are calculated in the ground state's own method and magnetic order, for a metal or an insulator. They leave out the longitudinal shift, anharmonicity and the rest of the zone, so they can't show that a crystal is stable. Against 15 or more crystals' measurements, r²SCAN's and HSE06's highest frequency was typically 2 or 3% off, more if soft. Our DFT code gives the force constants, or VASP the forces on displaced atoms, from which our own scripts take them. The scripts impose the crystal's symmetry and the acoustic sum rule, and find the modes."}, "notes": ["Our DFT code calculated the vibrations at Γ by perturbation theory in HSE06, for the relaxed crystal, in its magnetic order. The force constants come from a coarser k-mesh than usual, on which soft polar vibrations come out too soft."], "caution": "Some of these results are doubtful; see the notes after them.", "values": {"lowest_optical_vibration_at_Γ_in_cm⁻¹": null, "highest_vibration_at_Γ_without_the_longitudinal_shift_in_cm⁻¹": null}, "structure": {"cell": {"a": 4.335, "c": 42.821}, "sites": [["Bi", "6c", 0, 0, 0.4195], ["Mn", "3a", 0, 0, 0], ["Te", "6c", 0, 0, 0.126], ["Te", "6c", 0, 0, 0.2968]], "relaxed_in": "HSE06", "starting_structure": "a measured one from the Crystallography Open Database"}, "notes_on_the_results": {"notes": ["This tool's values are printed only as calculated, and are too unsure to count as results. It has a soft vibration that may be polar, which may need a finer k-mesh than is used for a cell of this size.", "Optical vibrations at Γ in cm⁻¹, each with the element that has the largest share of its kinetic energy: 26 (×2, 62% Bi), 42 (51% Bi), 51 (×2, 54% Te), 62 (×2, 78% Te), 88 (79% Te), 93 (×2, 55% Te), 110 (×2, 84% Te), 120 (99% Te), 128 (×2, 54% Mn), 139 (44% Te), 151 (52% Te), 159 (56% Mn). In a polar crystal these are the transverse frequencies.", "Each element's frequency in cm⁻¹, if one of its atoms moved in every primitive cell, all in step, with the other atoms held, as a root mean square over sites and directions: Bi 77, Mn 122 and Te 91. The root mean square of all the frequencies at Γ, with the three acoustic ones as zero, is 92 cm⁻¹."]}, "run_times": {"this_calculation": ["Our DFT code, HSE06 DFPT Γ-point phonons with their ground state (14 atoms, 16 k-points, spin-polarised): 77 min on 32 vCPUs (AMD EPYC)."]}}